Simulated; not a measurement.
{"material": "NbC on AlN(0001)", "family": "contacts to nitride semiconductors", "design": {"semiconductor": "AlN", "face": "(0001)", "contact": "NbC"}, "name": "NbC on AlN(0001)", "semiconductor": "AlN", "semiconductor_face": "(0001)", "contact": "NbC", "contact_structure": "rock salt", "contact_space_group": "Fm-3m", "spin": "none, so any magnetic order is left out", "terminating_element": null, "segregated_element": null, "method": "Periodic cells of alternating semiconductor and contact, each with two interfaces and its own orientation of the contact, which takes the strain. The learned potential PET-MAD chose each cell's endings and arrangement. Our DFT code then relaxed all but the semiconductor's middle in r²SCAN (PAW, 480 eV). A barrier joins r²SCAN's Fermi level to the bulk's HSE06 band edges through the electrostatic potential in that middle, with spin–orbit coupling in the valence edge. It is the named face's, and the interface energy is the mean of that face's and the opposite one's. The interface energy is against the bulk semiconductor and the strained contact, whose strain energy is the learned potential's, at the chemical potentials given, which are in the middle of any range that is left free, and against the pure element for any added atoms. That with no reservoir has each cell at the potentials that favour it least, of those that the two crystals allow. A relaxation has settled once its forces are under 0.12 eV/Å and the next step promises under 0.03 eV, or once they are under 0.35 eV/Å and two steps have gained under 0.03 eV.", "check_against_measurements": {"summary": "This method failed its comparison with measurements on such contacts. Against published electron barriers of 13 contacts on GaN and AlN, it was 1.16 eV off (root mean square), though studies of n-type and p-type layers differ by more than that among themselves. Within one study, the difference between two contacts was 1.00 eV off, which is worse than the 0.42 eV of predicting none. AlGaN₂, BN, most compounds and interface energies are unchecked. That comparison came before the search was made to favour stoichiometric faces, and a rerun of most of its cases was still worse than predicting none. The calculated gaps of GaN and AlN are 3.15 and 5.61 eV, against a measured 3.43 (Liu et al., MRS Proceedings) and 6.02 (Physical Review B 82, 075208, 2010). So these values are this method's, and aren't known to be a real contact's.", "properties": {}}, "notes": ["with one cell, the barrier is that of the arrangement found, and another search could give a different one", "on this polar face the barrier is rough, as the potential's slope in the semiconductor's middle is followed in a straight line to the face", "every interface is clean and at 0 K; the search lets the outer 3 to 4 Å of each crystal mix, which for a reactive metal can take up most or all of the contact, as that may be only 11 Å thick", "the search is short and can miss the lowest arrangement, and the barriers have no image lowering or band bending", "the k-mesh is shifted to leave out the zone's centre, so states at a band's very edge aren't sampled; a negative barrier means that the Fermi level lies in the band, and its size is rough", "VASP supplied the band edges' small steps from the k-mesh to the true extrema, and the spin–orbit shift", "in choosing the cells, any more or less N than a stoichiometric face has was priced at whichever end of the semiconductor's range of chemical potentials favours it least", "the search could add or remove outer atoms, so the element that meets the contact needn't be the one that usually ends this face"], "electron_barrier_eV": 2.01, "hole_barrier_eV": 3.6, "hse06_band_gap_eV": 5.61, "interface_energy_J_per_m2": 1.39, "interface_energy_with_no_reservoir_J_per_m2": 2.05, "values_are": "means over the cells", "cells_without_a_result": 0, "barrier_standard_error_eV": 0.27, "barrier_standard_error_is": "from the 0.27 eV by which such a contact's cells usually scatter", "chemical_potentials_against_the_elements_eV": {"Al": -1.63, "N": -1.63, "Nb": -0.69, "C": -0.69}, "cells": [{"contact_face": "(111)", "contact_strains_percent": [-2.0, -2.0], "area_angstrom2": 25.1, "formula": "C15Al27N27Nb18", "electron_barrier_eV": 2.01, "hole_barrier_eV": 3.6, "interface_energy_J_per_m2": 1.39, "rough_electron_barrier_at_the_opposite_face_eV": 3.0, "k_mesh": [6, 6, 1], "largest_force_eV_per_angstrom": 0.036, "relaxation_settled": true, "thickest_mixed_layer_angstrom": 0.0, "contact_atoms": 33, "contact_atoms_over_3.6_angstrom_from_the_semiconductors": 27, "structure_from_the_learned_potential": {"lattice_angstrom": [[0.0, 5.38, 0.0], [-4.659, -2.69, 0.0], [1.549, -0.888, 37.932]], "species": ["Nb", "Nb", "Nb", "C", "C", "C", "Nb", "Nb", "Nb", "N", "N", "N", "Al", "Al", "Al", "N", "N", "N", "Al", "Al", "Al", "N", "N", "N", "Al", "Al", "Al", "N", "N", "N", "Al", "Al", "Al", "N", "N", "N", "Al", "Al", "Al", "N", "N", "N", "Al", "Al", "Al", "N", "N", "N", "Al", "Al", "Al", "N", "N", "N", "Al", "Al", "Al", "N", "N", "N", "Al", "Al", "Al", "Nb", "Nb", "Nb", "C", "C", "C", "Nb", "Nb", "Nb", "C", "C", "C", "Nb", "Nb", "Nb", "C", "C", "C", "Nb", "Nb", "Nb", "C", "C", "C"], "cartesian_positions_angstrom": [[-3.1, 1.787, -14.923], [-4.652, -0.903, -14.923], [-1.547, 4.477, -14.923], [-1.549, 0.891, -13.556], [0.004, 3.58, -13.556], [-3.102, -1.799, -13.556], [-3.1, -0.006, -12.387], [-1.548, 2.684, -12.387], [-4.654, 2.684, -12.387], [-4.657, 2.687, -10.259], [-1.551, 2.686, -10.259], [-3.104, -0.003, -10.259], [-4.658, -0.9, -9.661], [-1.552, 4.479, -9.661], [-3.105, 1.79, -9.661], [0.0, 1.792, -7.778], [-1.553, -0.898, -7.778], [-3.106, 1.792, -7.778], [-1.553, 2.688, -7.167], [-3.106, -0.001, -7.167], [-0.0, 5.379, -7.167], [-3.106, -0.001, -5.278], [-0.0, -0.001, -5.278], [-1.554, 2.689, -5.278], [-0.001, 1.793, -4.674], [-1.553, 4.482, -4.674], [-3.106, 1.792, -4.674], [0.0, 1.793, -2.781], [-1.553, 4.483, -2.781], [-3.106, 1.793, -2.781], [-3.106, 0.0, -2.193], [0.0, 0.0, -2.193], [-1.553, 2.69, -2.193], [-3.106, 0.0, -0.294], [0.0, 0.0, -0.294], [-1.553, 2.69, -0.294], [0.0, 1.793, 0.294], [-1.553, 4.483, 0.294], [-3.106, 1.793, 0.294], [0.0, 1.793, 2.193], [-1.553, 4.483, 2.193], [-3.106, 1.793, 2.193], [-3.106, 0.0, 2.781], [0.0, 0.0, 2.781], [-1.553, 2.69, 2.781], [-3.106, 0.0, 4.698], [0.0, 0.0, 4.698], [-1.553, 2.69, 4.698], [-0.0, 1.794, 5.255], [-1.553, 4.484, 5.255], [-3.106, 1.794, 5.255], [-1.552, -0.895, 7.183], [-3.105, 1.794, 7.183], [0.0, 1.794, 7.183], [-3.106, 0.001, 7.726], [-1.552, 2.692, 7.726], [0.001, 0.001, 7.726], [-3.107, 0.0, 9.666], [-1.554, 2.69, 9.666], [-0.002, 0.0, 9.666], [-1.555, -0.896, 10.224], [-3.108, 1.794, 10.224], [-0.002, 1.794, 10.224], [0.0, 0.003, 12.44], [-3.106, 0.003, 12.44], [-1.553, 2.693, 12.44], [-1.552, -0.895, 13.691], [-3.105, 1.795, 13.691], [-4.658, -0.895, 13.691], [-1.552, 0.899, 14.989], [-4.657, 0.899, 14.989], [-3.104, -1.791, 14.989], [-4.656, -2.688, 16.347], [-1.55, 2.691, 16.347], [-3.103, 0.002, 16.347], [-3.104, 1.799, 17.689], [-4.657, -0.891, 17.689], [-1.551, -0.891, 17.689], [-1.55, 0.899, 19.007], [-3.103, -1.791, 19.007], [-4.656, 0.899, 19.007], [-4.657, -2.685, 20.329], [-1.552, 2.695, 20.329], [-3.104, 0.005, 20.329], [-3.103, 1.794, 21.664], [-4.656, -0.895, 21.664], [-1.55, -0.895, 21.664]]}, "structure_relaxed_in_r2scan": {"lattice_angstrom": [[0.0, 5.38, 0.0], [-4.659, -2.69, 0.0], [1.56, -0.9, 38.007]], "species": ["Nb", "Nb", "Nb", "C", "C", "C", "Nb", "Nb", "Nb", "N", "N", "N", "Al", "Al", "Al", "N", "N", "N", "Al", "Al", "Al", "N", "N", "N", "Al", "Al", "Al", "N", "N", "N", "Al", "Al", "Al", "N", "N", "N", "Al", "Al", "Al", "N", "N", "N", "Al", "Al", "Al", "N", "N", "N", "Al", "Al", "Al", "N", "N", "N", "Al", "Al", "Al", "N", "N", "N", "Al", "Al", "Al", "Nb", "Nb", "Nb", "C", "C", "C", "Nb", "Nb", "Nb", "C", "C", "C", "Nb", "Nb", "Nb", "C", "C", "C", "Nb", "Nb", "Nb", "C", "C", "C"], "cartesian_positions_angstrom": [[-3.114, 1.798, -14.87], [-4.667, -0.892, -14.87], [-1.561, 4.488, -14.87], [-1.559, 0.9, -13.541], [-0.006, 3.59, -13.541], [-3.112, -1.789, -13.541], [-3.109, 0.002, -12.358], [-1.556, 2.692, -12.358], [-4.662, 2.692, -12.358], [-4.66, 2.69, -10.219], [-1.554, 2.69, -10.219], [-3.107, 0.0, -10.219], [-4.66, -0.896, -9.659], [-1.554, 4.484, -9.659], [-3.107, 1.794, -9.659], [-0.0, 1.793, -7.753], [-1.553, -0.896, -7.753], [-3.106, 1.793, -7.753], [-1.553, 2.69, -7.172], [-3.106, 0.0, -7.172], [-0.0, 5.38, -7.172], [-3.106, 0.0, -5.268], [-0.0, -0.0, -5.268], [-1.553, 2.69, -5.268], [-0.0, 1.793, -4.684], [-1.553, 4.483, -4.684], [-3.106, 1.793, -4.684], [0.0, 1.793, -2.781], [-1.553, 4.483, -2.781], [-3.106, 1.793, -2.781], [-3.106, 0.0, -2.193], [0.0, 0.0, -2.193], [-1.553, 2.69, -2.193], [-3.106, 0.0, -0.294], [0.0, 0.0, -0.294], [-1.553, 2.69, -0.294], [0.0, 1.793, 0.294], [-1.553, 4.483, 0.294], [-3.106, 1.793, 0.294], [0.0, 1.793, 2.193], [-1.553, 4.483, 2.193], [-3.106, 1.793, 2.193], [-3.106, 0.0, 2.781], [0.0, 0.0, 2.781], [-1.553, 2.69, 2.781], [-3.105, 0.0, 4.684], [-0.0, 0.0, 4.684], [-1.553, 2.689, 4.684], [0.001, 1.794, 5.268], [-1.553, 4.483, 5.268], [-3.106, 1.794, 5.268], [-1.552, -0.897, 7.171], [-3.106, 1.794, 7.171], [0.001, 1.794, 7.171], [-3.105, 0.0, 7.756], [-1.552, 2.689, 7.756], [0.0, 0.0, 7.756], [-3.106, -0.0, 9.661], [-1.552, 2.69, 9.661], [0.001, -0.0, 9.661], [-1.552, -0.897, 10.276], [-3.105, 1.793, 10.276], [0.001, 1.793, 10.276], [-0.002, 0.002, 12.688], [-3.108, 0.002, 12.688], [-1.555, 2.691, 12.688], [-1.554, -0.896, 13.9], [-3.106, 1.794, 13.9], [-4.66, -0.896, 13.9], [-1.552, 0.897, 15.226], [-4.658, 0.897, 15.226], [-3.105, -1.793, 15.226], [-4.658, -2.69, 16.532], [-1.552, 2.69, 16.532], [-3.105, 0.0, 16.532], [-3.104, 1.793, 17.893], [-4.657, -0.897, 17.893], [-1.551, -0.897, 17.893], [-1.551, 0.896, 19.184], [-3.104, -1.794, 19.184], [-4.657, 0.896, 19.184], [-4.653, -2.692, 20.461], [-1.547, 2.687, 20.461], [-3.1, -0.003, 20.461], [-3.104, 1.793, 21.8], [-4.657, -0.897, 21.8], [-1.551, -0.897, 21.8]]}}], "notes_on_the_results": {"notes": ["the search could add or remove atoms at the chemical potentials given, as if from a reservoir, and the interface energy includes what that gained; had the two crystals been their only source, with pure elements left over, the same cells would give 2.05 J/m², or less if those elements reacted in turn"]}, "run_times": ["structure search with the learned potential PET-MAD, 2 runs (87 to 203 atoms): 302 to 939 s each on 16 vCPUs (AMD EPYC, Intel Xeon).", "r²SCAN relaxation in our DFT code (87 atoms): 126 s on 16 vCPUs (AMD EPYC).", "r²SCAN single point in our DFT code (87 atoms): 188 s on 16 vCPUs (Intel Xeon)."]}